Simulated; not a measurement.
{"formula": "K3Ce2HfS6", "space_group": "C2/m", "property": "magnetic ground state among collinear orders", "method": {"name": "r²SCAN+rVV10", "program": "dft", "known_error": "On compounds of Ce, Yb and the actinides in our tests, it told rightly whether a magnet has a net moment or is an antiferromagnet in 29 of 41, and gave moments to 30 of 43 that have no magnetic order. Its competing phases and elements may have used any of our builds. Put on one zero, their energies agreed within 0.13 meV per atom in nine of ten, but about one magnetic run in fifty ended in another state."}, "notes": ["The moments are spins alone, and a site's is that within a sphere whose radius is about 0.4 of its atom's shortest bond.", "The values with spin–orbit coupling rest on a further run, with no atom moved and the spins started along c. All the others leave it out. A small change in Ce's spin doesn't show that the coupling matters little.", "r²SCAN leaves the 4f electron of trivalent Ce at the Fermi level, which can make an insulator a metal. A partly filled 4f shell has several states in r²SCAN, and a calculation can end in one that is up to 0.1 eV per atom above the lowest.", "r²SCAN+rVV10 can give a metal moments that are too large, or that the real one lacks, and can choose the wrong order.", "The moment on Ce is the spin alone, without the orbital moment, which opposes the spin and is usually larger."], "caution": "Some of these results are doubtful; see the notes after them.", "values": {"magnetic_order": "antiferromagnetic", "kind_of_order_is_decided_in_this_method": false, "net_moment_μB_per_formula_unit": 0.0, "site_moments_μB": {"Ce": [1.03, -1.03], "Hf": [0.05, -0.05]}, "with_spin_orbit": {"sizes_of_spin_moments_μB": {"Ce": 1.02}}, "without_it_on_the_same_k_points": {"sizes_of_spin_moments_μB": {"Ce": 1.03}}, "list_of_orders": [{"order": "the ground state's order (spins opposed in 2/3 of the Ce–Ce pairs at 4.05 Å and half at 7.62 Å)", "energy_meV_per_magnetic_atom": -97}, {"order": "spins opposed in 1/3 of the Ce–Ce pairs at 4.05 Å and half at 7.62 Å", "energy_meV_per_magnetic_atom": -94}, {"order": "spins opposed in all of the Ce–Ce pairs at 4.05 Å and all at 7.62 Å", "energy_meV_per_magnetic_atom": -93}, {"order": "spins opposed in 2/3 of the Ce–Ce pairs at 4.05 Å and all at 7.62 Å", "energy_meV_per_magnetic_atom": -54}, {"order": "parallel spins", "energy_meV_per_magnetic_atom": 0}]}, "structure": {"cell": {"a": 7.005, "b": 12.132, "c": 7.643, "beta": 107.91}, "sites": [["K", "2a", 0, 0, 0], ["K", "4g", 0, 0.3284, 0], ["Ce", "4h", 0, 0.1662, 0.5], ["Hf", "2d", 0, 0.5, 0.5], ["S", "4i", 0.2642, 0, 0.7069], ["S", "8j", 0.2217, 0.3471, 0.7061]], "relaxed_in": "r²SCAN+rVV10", "starting_structure": "a calculated one from the Alexandria database"}, "ground_state": {"method": "r²SCAN+rVV10", "program": "dft", "energy_above_hull_meV_per_atom": 45}, "notes_on_the_results": {"notes": ["By their coarse meshes of k-points, the list's energies can be several meV off.", "The magnetic order is undecided, since the states that were compared may fill their orbitals differently. The values are for the one that ends lowest. Spins are opposed in all of the Ce–Ce pairs at 4.03 Å and in half at 4.05 Å. The spins form (1 1 −1) layers 1.8 to 3.5 Å apart, two up and two down.", "This is the lowest state found from 12 collinear starts. The list's distances and energies, per Ce, are from rougher runs with fewer k-points, on the structure relaxed from parallel spins. With the two compared states relaxed and with the full k-points, this state lies 52 meV per Ce below parallel spins. The list leaves out further states, from −52 up.", "In our runs on such 4f spins, the parallel order and the best opposed one mostly lie within a few meV, so a difference this large probably comes from another filling of the 4f orbitals. So the order is in doubt.", "The ground state's Fermi level lies about 0.4 eV above a gap of about 0.3 eV, with 2 electrons between them for every 24 atoms."]}}